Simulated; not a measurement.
{"formula": "NaLaMgPoO6", "space_group": "P2_1/m", "property": "electric field gradients and quadrupole couplings", "method": {"name": "r²SCAN", "program": "dft", "known_error": "In our tests on 74 crystals, 83 quadrupole couplings of various elements lay typically 10% from the measured ones, and within 25% four times in five, though small ones can be far off."}, "notes": ["The gradients are for atoms at rest. Vzz is the tensor's principal value of largest size. A coupling is the size of eQVzz/h, for the isotope's tabulated quadrupole moment Q (Stone, IAEA, INDC(NDS)-0833, 2021). A site's number counts its element's sites in the structure's order.", "Spin–orbit coupling is left out, which can move the gradients at and beside Po. In our tests it moved some heavy elements' by next to nothing, and Bi's in Bi₂Se₃ by over half.", "We haven't compared a gradient at Po with measurement, so the known error doesn't cover it.", "The remaining notes are on the crystal's structure and ground state.", "Nearly all the compounds of Po from which the hull is built are copies of like elements' compounds, so a missing competing phase is likelier than usual."], "caution": "The crystal's structure or ground state is in some doubt; see the notes after the results.", "values": {"sites": {"Na": {"Vzz_1e21_V_per_m2": -0.76, "asymmetry": 0.27, "Vzz_axis": "towards a neighbouring O", "isotope": "23Na", "quadrupole_coupling_size_MHz": 1.9, "highest_NQR_line_MHz": 0.961}, "La": {"Vzz_1e21_V_per_m2": -12.9, "asymmetry": 0.32, "isotope": "139La", "quadrupole_coupling_size_MHz": 64.0, "highest_NQR_line_MHz": 13.6}, "Mg": {"Vzz_1e21_V_per_m2": -0.198, "asymmetry": 0.44, "isotope": "25Mg", "quadrupole_coupling_size_MHz": 0.952, "highest_NQR_line_MHz": 0.276}, "Po": {"Vzz_1e21_V_per_m2": -5.94, "asymmetry": 0.26}, "O1": {"Vzz_1e21_V_per_m2": 14.3, "asymmetry": 0.09, "isotope": "17O", "quadrupole_coupling_size_MHz": 8.88, "highest_NQR_line_MHz": 2.66}, "O2": {"Vzz_1e21_V_per_m2": 8.22, "asymmetry": 0.23, "isotope": "17O", "quadrupole_coupling_size_MHz": 5.09, "highest_NQR_line_MHz": 1.51}, "O3": {"Vzz_1e21_V_per_m2": 11.4, "asymmetry": 0.04, "isotope": "17O", "quadrupole_coupling_size_MHz": 7.04, "highest_NQR_line_MHz": 2.11}, "O4": {"Vzz_1e21_V_per_m2": 9.85, "asymmetry": 0.12, "isotope": "17O", "quadrupole_coupling_size_MHz": 6.1, "highest_NQR_line_MHz": 1.82}}}, "structure": {"cell": {"a": 5.683, "b": 5.665, "c": 8.001, "beta": 90.5}, "sites": [["Na", "2e", 0.223, 0.25, 0.0011], ["La", "2e", 0.2471, 0.25, 0.5033], ["Mg", "2e", 0.748, 0.25, 0.7634], ["Po", "2e", 0.7404, 0.25, 0.2373], ["O", "2e", 0.6412, 0.25, 1.0012], ["O", "2e", 0.8244, 0.25, 0.4956], ["O", "4f", 0.0137, 0.0035, 0.7776], ["O", "4f", 0.4957, 0.0038, 0.3111]], "relaxed_in": "r²SCAN", "starting_structure": "a guess, made by putting other elements into another crystal's structure, with its cell estimated from like compounds, by learned potentials and a fit to DFT's volumes"}, "ground_state": {"method": "r²SCAN", "program": "dft", "energy_above_hull_meV_per_atom": 10, "magnetic_order": "none"}, "notes_on_the_results": {"notes": ["The remaining notes are on the crystal's structure and ground state.", "Spin–orbit coupling narrows the gap in r²SCAN little, if at all. In our tests on such compounds of Pb, Bi or Po, that gap was typically 20 to 30% narrower than HSE06's, which may itself be too wide."]}, "run_times": {"this_property": ["r²SCAN single point with electric field gradients (20 atoms, 150 k-points): 11 s on 16 vCPUs (Intel Xeon)."]}}